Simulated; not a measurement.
{"formula": "Rb3NaNp2Se6", "space_group": "C2/m", "property": "relaxed structure and formation energy", "method": {"name": "r²SCAN+rVV10", "program": "dft", "known_error": "On compounds of Pa to Cm in our tests, with or without rVV10, it missed over 50 measured formation enthalpies by 0.07 to 0.08 eV per atom and 147 volumes by 2.2% on average."}, "notes": ["A learned potential took the relaxation's first steps, and DFT finished it. No distortion of lower symmetry was looked for, except any that an order of spins or orbitals brings, so the crystal may be unstable against one.", "The values with spin–orbit coupling rest on a further run, with no atom moved and the spins started along c. All the others leave it out. With Pa to Cm we haven't tested the coupling's effect on the formation energy against measurement, and it can differ much between functionals and between programs.", "The hull is built from a list of measured and predicted phases of these elements, in the same method. Most of those were relaxed by a learned potential and then loosely by DFT, which in a few left the potential's cell as it was.", "In our tests the cohesive energies of Th to Cm missed by up to 1 eV per atom.", "A label such as Rb1 counts that element's sites, in the structure's order.", "The formation energy is relative to bcc Rb, bcc Na, α-Np and trigonal Se.", "Our list of phases has no other structure of this formula, so none was compared.", "A partly filled 5f shell has several states in r²SCAN, and a calculation can end in one that is up to 0.1 eV per atom above the lowest, with another gap and another ranking of the magnetic orders.", "The moments on neptunium are the spins alone, without the orbital moment, which opposes the spin and is usually as large or larger. The real moments on neptunium, and their order, may be quite different, or they may vanish.", "Neptunium has no stable isotope, so this crystal is radioactive.", "With spin–orbit coupling a gap in r²SCAN+rVV10 is usually too narrow, so it needn't be nearer the real one than the gap without.", "r²SCAN+rVV10 can choose the wrong magnetic order, or give one to a crystal that really has none."], "values": {"formation_energy_eV_per_atom": -1.612, "energy_above_hull_meV_per_atom": 0, "cohesive_energy_eV_per_atom": 4.08, "band_gap_eV": 1.4, "gap_is_direct": false, "least_direct_gap_eV": 1.44, "density_g_per_cm3": 5.48, "volume_Å3_per_atom": 30.99, "magnetic_order": "antiferromagnetic", "kind_of_order_is_decided_in_this_method": true, "net_moment_μB_per_formula_unit": 0.0, "formation_energy_with_spin_orbit_eV_per_atom": -1.606, "band_gap_with_spin_orbit_eV": 1.12, "dimensions_of_bonding": 3, "is_polar": false, "nearest_neighbours_Å": {"Np–Se": 2.84, "Na–Se": 3.03, "Rb–Se": 3.33}, "neighbours": {"Rb1": "6 Se (2 at 3.33 and 4 at 3.48 Å) [RbSe₆ octahedron, angles 75 to 105°]", "Rb2": "6 Se (2 at 3.37, 2 at 3.42 and 2 at 3.48 Å) [RbSe₆ octahedron, angles 74 to 108°]", "Na": "6 Se (2 at 3.03 and 4 at 3.07 Å) [NaSe₆ octahedron, angles 83 to 97°]", "Np": "6 Se (2 at 2.84 and 4 at 2.85 Å) [NpSe₆ octahedron, angles 82 to 93°]", "Se1": "2 Np at 2.84 Å, 1 Na at 3.03 Å and 3 Rb (1 at 3.33 and 2 at 3.42 Å)", "Se2": "2 Np at 2.85 Å, 1 Na at 3.07 Å and 3 Rb (1 at 3.37 and 2 at 3.48 Å)"}, "lowest_mixture_of_other_formulas": [{"formula": "Rb2NpSe3", "space_group": "C2/m", "share_of_atoms": 0.75, "formation_energy_eV_per_atom": -1.604, "structure_is_from": "Alexandria"}, {"formula": "Na2NpSe3", "space_group": "C2/m", "share_of_atoms": 0.25, "formation_energy_eV_per_atom": -1.544, "structure_is_from": "Alexandria"}], "energy_above_that_mixture_meV_per_atom": -22}, "structure": {"cell": {"a": 7.402, "b": 12.816, "c": 8.212, "beta": 107.31}, "sites": [["Rb", "2a", 0, 0, 0], ["Rb", "4g", 0, 0.3439, 0], ["Na", "2d", 0, 0.5, 0.5], ["Np", "4h", 0, 0.1675, 0.5], ["Se", "4i", 0.21, 0, 0.6939], ["Se", "8j", 0.2452, 0.3214, 0.6999]], "relaxed_in": "r²SCAN+rVV10", "before_relaxation": {"source": "a calculated one from the Alexandria database", "space_group": "C2/m", "cell": {"a": 7.462, "b": 12.92, "c": 8.309, "beta": 107.35}, "sites": [["Rb", "2a", 0, 0, 0], ["Rb", "4g", 0, 0.3423, 0], ["Na", "2d", 0, 0.5, 0.5], ["Np", "4h", 0, 0.1674, 0.5], ["Se", "4i", 0.2059, 0, 0.6921], ["Se", "8j", 0.2456, 0.3199, 0.6959]]}}, "notes_on_the_results": {"notes": ["Through its 6 Se, Na shares edges with 6 Np. Through its 6 Se, Np shares edges with 3 Na and 3 Np. That count leaves out Rb.", "The relaxed crystal is itself among the listed phases, one from Alexandria.", "The band gap is indirect, from a point near k = (0.34, 1, −0.38) to a point near k = (0, 0.67, 0). The least direct gap lies at a point near k = (0.28, 0.94, −0.33). r²SCAN puts the filled 5f levels of neptunium too high and the empty ones too low, so the real gap may be much wider than r²SCAN's. Here k is in the reciprocal axes of the conventional cell."]}, "run_times": {"relaxation_and_ground_state": ["The learned potential PET-OMat, first guess at the structure, which DFT may not use (12 atoms): 13 s on 4 vCPUs (AMD EPYC).", "r²SCAN+rVV10 single point (12 atoms, 3×3×3 k-mesh, spin-polarised): 1.8 min on 4 vCPUs (Intel Xeon).", "r²SCAN+rVV10 single point, 19 runs (spin-polarised): from 24 s (12 atoms, 96 k-points, light settings) to 2.6 min (24 atoms, 64 k-points, light settings) on 16 vCPUs, summing to 21 min.", "r²SCAN+rVV10 relaxation, 2 runs (12 atoms, spin-polarised): 98 s (3×3×3 k-mesh, 5 steps) and 4.1 min (5×5×5 k-mesh, 7 steps) on 16 vCPUs (AMD EPYC).", "r²SCAN+rVV10 single point with band energies, 3 runs (12 atoms, spin-polarised): from 54 s (3×3×3 k-mesh, bands at 14 k-points) to 2.2 min (5×5×5 k-mesh, bands at 70 k-points) on 16 vCPUs (AMD EPYC), summing to 5.3 min.", "r²SCAN+rVV10+SOC single point with band energies, 2 runs (12 atoms, 3×3×3 k-mesh): 3.8 min (bands at 14 k-points) and 14 min (with a search for the band edges over many further k-points) on 16 vCPUs (AMD EPYC).", "Together these used 13 vCPU-hours."]}}